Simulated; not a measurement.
{"material": "amorphous Si₆₅Mg₂₂Zr₇Al₆ oxynitride with 10% N", "family": "silicate glasses and oxynitrides", "design": {"base": "Si", "second": "Zr", "second_percent": 7, "third": "Mg", "third_percent": 22, "fourth": "Al", "fourth_percent": 6, "nitrogen": 10}, "nominal_atomic_percent": {"Al": 2.25, "Mg": 8.25, "N": 6.25, "O": 56.25, "Si": 24.38, "Zr": 2.62}, "method": "The learned potential PET-MAD-S 1.6 cooled 6 melts of about 99 atoms (starting temperature 3700 to 4200 K) at 82 to 92 K/ps, with its pressure corrected to DFT's, to 45% of their starting temperature, and then to 300 K in a few ps. r²SCAN+rVV10 then relaxed each glass's atoms and volume at 0 K. Springs kept the hot anions from pairing. So fast a quench leaves more disorder than a real glass has, and the composition may really crystallise or unmix. VASP then calculated the cells in r²SCAN+rVV10 at one k-point, without spin. A cell counts as relaxed if no force is over 0.15 eV/Å. A learned potential proposes how the ions follow a strain or a field, and directions in which it slides are pinned. That can leave one cell's modulus a fifth too high. The moduli are Voigt's averages, an upper bound. Neighbours are counted within 1.32 times the cation's usual distance to its three nearest anions, and their means are over the cations. The mean bond length averages each kind of bond's median. The formation energy is from the elements' crystals and molecules, whose runs had their own cutoff and k-meshes, with no correction. The electrons' responses are plain r²SCAN's. The spectrum is of independent electrons on a finer mesh, with the empty bands raised by HSE06's shift. Tauc's line is fitted where α is 30,000 to 200,000 per cm, and no gap is given where it ends well below the cells' lowest transitions. The index is at 633 nm, from ε∞ in a finite field, with that spectrum's dispersion.", "check_against_measurements": {"summary": "Against measurements on dense films and bulk glasses of oxides and oxynitrides, this method's mean error, and its root-mean-square error in a change, were: density 1% low and 5% (45 cases); Young's modulus 18% low and 21% (29 cases); index 1% high and 3% (34 cases); dielectric constant κ 3% low and 37% (76 cases); Tauc gap 13% low and 23% (31 cases, and 1 with no value). Over amorphous materials of all sorts, they were 1% high and 2% for 50 bond lengths, and 1% high and 13% for 53 coordination numbers. No formation energy or thermal conductivity was compared.", "properties": {"density": {"bar": "met", "least_change_taken_as_resolved": "12%"}, "Young's modulus": {"bar": "missed, with an error in a change of 21% (23% among films), against a bar of 11% and 64% for predicting no change", "least_change_taken_as_resolved": "26%"}, "refractive index": {"bar": "missed, with an error in a change of 4.1% among films, against a bar of 3.5% and 19% for predicting no change", "least_change_taken_as_resolved": "7%"}, "dielectric constant κ": {"bar": "missed, with an error in a change of 37% (45% among films), against a bar of 15% and 90% for predicting no change", "least_change_taken_as_resolved": "57%"}, "Tauc gap": {"bar": "missed, with an error in a change of 23%, against a bar of 9% and 39% for predicting no change", "least_change_taken_as_resolved": "26%"}, "mean bond length": {"bar": "missed, with an error in a change of 2.7% among films, against a bar of 2% and 22% for predicting no change", "least_change_taken_as_resolved": "4%"}, "mean coordination number": {"bar": "missed, with an error in a change of 13% (15% among films), against a bar of 10% and 69% for predicting no change", "least_change_taken_as_resolved": "17%"}}}, "density_g_per_cm3": {"mean": 2.878, "standard_error": 0.019, "cells": 6}, "youngs_modulus_gpa": {"mean": 97.77, "standard_error": 4.626, "cells": 6}, "refractive_index": {"mean": 1.651, "standard_error": 0.004, "cells": 4}, "static_dielectric_constant": {"mean": 6.923, "standard_error": 0.133, "cells": 4}, "tauc_gap_ev": {"mean": 5.497, "standard_error": 0.192, "cells": 4}, "mean_coordination": {"mean": 4.345, "standard_error": 0.029, "cells": 6}, "mean_bond_length_angstrom": {"mean": 1.796, "standard_error": 0.007, "cells": 6}, "formation_energy_ev_per_atom": {"mean": -2.816, "standard_error": 0.005, "cells": 6}, "reuss_lower_bound_on_youngs_modulus_gpa": 90.057, "neighbours": {"Al": {"N": {"number": 0.462, "median_distance_angstrom": 1.914}, "O": {"number": 3.846, "median_distance_angstrom": 1.791}}, "Mg": {"N": {"number": 0.49, "median_distance_angstrom": 2.098}, "O": {"number": 4.286, "median_distance_angstrom": 2.059}}, "N": {"Al": {"number": 0.162, "median_distance_angstrom": 1.914}, "Mg": {"number": 0.649, "median_distance_angstrom": 2.098}, "Si": {"number": 2.081, "median_distance_angstrom": 1.701}, "Zr": {"number": 0.324, "median_distance_angstrom": 2.184}}, "O": {"Al": {"number": 0.149, "median_distance_angstrom": 1.791}, "Mg": {"number": 0.627, "median_distance_angstrom": 2.059}, "Si": {"number": 1.522, "median_distance_angstrom": 1.631}, "Zr": {"number": 0.239, "median_distance_angstrom": 2.101}}, "Si": {"N": {"number": 0.531, "median_distance_angstrom": 1.701}, "O": {"number": 3.517, "median_distance_angstrom": 1.631}}, "Zr": {"N": {"number": 0.75, "median_distance_angstrom": 2.184}, "O": {"number": 5.0, "median_distance_angstrom": 2.101}}}, "spectrum": {"note": "Near and below the gap it includes the defect states that so fast a quench leaves.", "photon_energy_ev": [4.5, 5.0, 5.5, 6.0, 6.5, 7.0, 7.5, 8.0, 8.5], "epsilon_2": [0.0, 0.004, 0.061, 0.132, 0.258, 0.521, 0.81, 1.104, 1.264]}, "notes_on_the_results": {"remarks": ["HSE06's highest filled and lowest empty levels at Γ, which may be a defect's, lie 4.65, 5.14, 4.95, 5.08 eV apart in the cells. It puts the six levels on each side of the gap 1.11 eV further apart, on average, than r²SCAN does.", "Tauc's line is fitted to the cells' mean r²SCAN spectrum of independent electrons, raised by that much, where α is 30,000 to 200,000 cm⁻¹. α first reaches 10,000 cm⁻¹ at 5.55 eV and 100,000 cm⁻¹ at 7.10 eV.", "The cells' own indices are 1.645, 1.658, 1.658, 1.641, and those cells' mean density is 2.889 g/cm³."]}, "run_times": ["melt and quench on the learned potential PET-MAD-S 1.6 (with VASP's single points, to correct its pressure), 6 runs (96 to 103 atoms): 2,855 to 6,900 s each on 4 vCPUs (AMD EPYC, Intel Xeon).", "r²SCAN+rVV10 relaxation in VASP, 6 runs (96 to 103 atoms): 318 to 380 s each on 16 vCPUs (AMD EPYC).", "r²SCAN response to a field in VASP, 4 runs (96 to 103 atoms): 1,033 to 1,740 s each on 16 vCPUs (AMD EPYC).", "r²SCAN+rVV10 force constants in VASP, 4 runs (96 to 103 atoms): 337 to 654 s each on 16 vCPUs (AMD EPYC, Intel Xeon).", "r²SCAN+rVV10 elastic constants in VASP, 6 runs (96 to 103 atoms): 648 to 1,016 s each on 16 vCPUs (AMD EPYC, Intel Xeon).", "HSE06 levels in VASP, 4 runs (96 to 103 atoms): 118 to 152 s each on 16 vCPUs (AMD EPYC).", "r²SCAN optical spectrum in VASP, 4 runs (96 to 103 atoms): 526 to 748 s each on 16 vCPUs (AMD EPYC)."]}